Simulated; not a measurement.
{"title": "HCl breaking the Ge–Ge dimer bond of (*Ge)₂(*GeH)Ge(OCH₃), on Ge(100)-(2×1), with one H on each dimer atom", "sort": "cleavage of a dimer bond", "process": "chemical etching, by neutral molecules or atoms in a vacuum, with no ions, light or solvent", "equation": "(*Ge)₂(*GeH)Ge(OCH₃) + HCl(g) → (*Ge)₂GeCl(OCH₃) + *GeH₂", "notation": "A star marks an atom that is bound to the rest of the solid, a dot a dangling bond, and (g) one molecule or atom in the gas.", "surface": "Ge(100)-(2×1), with one H on each dimer atom. On the reacting Ge atom, OCH₃ took the place of H.", "molecules": ["HCl, hydrogen chloride"], "series": [{"series": "A molecule breaks one of a surface atom's bonds (the proton's relay: none; the surface: Ge(100)-(2×1), with one H on each dimer atom; the site: 1; the bond: to *GeH (a dimer bond); the atom's end groups: (OCH₃); the atom's bonds to the solid: 3)", "what_changes": "the etchant", "here": "HCl"}, {"series": "A molecule breaks one of a surface atom's bonds (the etchant: HCl; the proton's relay: none; the surface: Ge(100)-(2×1), with one H on each dimer atom; the site: 1; the bond: to *GeH (a dimer bond); the atom's bonds to the solid: 3)", "what_changes": "the atom's end groups", "here": "(OCH₃)"}, {"series": "A molecule breaks one of a surface atom's bonds (the etchant: HCl; the proton's relay: none; the atom's end groups: (OCH₃); the atom's bonds to the solid: 3; the kind of bond: one to the solid)", "what_changes": "the surface and its site", "here": "Ge(100)-(2×1), with one H on each dimer atom; site 1; (*Ge)₂(*GeH)Ge(OCH₃); bond to *GeH (a dimer bond)"}], "method": {"slab": "The slab was cut from the bulk crystal, with 7 atomic layers and an H-capped back. The lowest 2 layers and their H are held. For this record DFT relaxed all but the 32 held atoms of the slab's 84 (Ge₅₆CH₂₆O), in a periodic cell of 11.31 by 11.31 Å at 90° (1.28 nm²) that is 27.5 Å high. The cell's sides and the held atoms' places were set beforehand, with our DFT code, another plane-wave PAW code.", "dft": "Plane-wave PAW DFT in VASP 6.6.1, with a cutoff of 500 eV, a 2×2 mesh of k-points shifted from Γ by 0.5 and 0.5 of a step, Gaussian smearing of 0.01 eV and a dipole correction. Each gas is one molecule in a box, at the same cutoff. The PAW datasets are VASP's C_GW_new, Cl_h, Ge_GW, Ge_d, H_GW and O_GW_new, whose projectors are applied in real space on slabs. Of an element's two, the one with the d shell as valence is for its atoms in the bonds that the search named, those that leave, those bound to N, O or F before the step, and a gas's. Structures were converged on r²SCAN+rVV10's own forces, to 0.045 eV/Å unless a doubt says otherwise, by our optimiser, in which a learned potential only chooses the next point. Each energy is then a single point from a fresh start, with its total moment held at a whole number. Where a closed shell on a slab had orbitals that polarise easily, or a narrow gap, a start with opposed moments was tried too, and a triplet if that won, if the gap was narrow or, in r²SCAN+rVV10, if one atom had filled and empty levels close together. A molecule with a small gap was tried at other total moments. Other methods began from r²SCAN+rVV10's moments, and on a slab kept an open shell's total. The lowest state is given, and that search can miss a lower one. The values in HSE06-D3(BJ), rev-vdW-DF2 and RPBE are such single points on r²SCAN+rVV10's structures, and not those methods' own minima or saddles. RPBE has no dispersion term, so can put a state that dispersion binds, as it does a large adsorbed molecule, far too high. The values on a finer k-mesh are single points on the same structures. Short launches in RPBE start each run, seed its spins, and print the charges of r²SCAN+rVV10's orbitals, which they then hold still. Their energies and forces, of which VASP can warn, aren't used. HSE06's exact exchange is on VASP's coarser grid (PRECFOCK = Fast), which by an estimate puts about 1% of such cases off by 0.02 to 0.05 eV, or over 10% of a small value.", "search": "Paths were searched with the potential PET-MAD (PET-MAD-S 1.6, learned from r²SCAN without spin), with D3(BJ) added. From 1 choice of reacting atoms it relaxed 144 poses with the bonds half made, tried to climb from 17 of them to saddles, and drove the bonds from 10 other starts, and found 17 paths, repeats included. 5 of the lowest paths were then tried in DFT. The record gives one that runs downhill from the gas if there is one, and otherwise the lowest, preferring those without side reactions. Each saddle has a negative curvature in DFT, and was followed down on both sides. A lower path, or another reaction altogether, may exist. Any barrier between the gas and the path's start wasn't searched for in DFT. Beside those counts, a second search from 40 new starts, with another learned potential, offered DFT two further paths. The lowest product was also sought by a second search, from new starts. Adsorbed forms were then sought again, by 114 relaxations on PET-MAD, this time also keeping those in which a proton passes to a base. DFT relaxed none of the new forms.", "clusters": "A value “on a cluster” is the slab's in HSE06-D3(BJ), plus the named method's less HSE06-D3(BJ)'s on CH17ClGe9O, which is cut from each structure around the reacting atoms, with H on its 12 cut bonds. A gas is its own cluster. Those runs are PySCF's, all-electron and scalar-relativistic (X2C), with density fitting and no counterpoise correction. The functionals are in x2c-TZVPPall with added diffuse functions, and the VV10 and rVV10 terms are evaluated on densities that were converged without them. Whatever the cluster leaves out, such as most of a molecule's binding by dispersion, stays the hybrid's. As a test of the cut, the change from r²SCAN+rVV10 to HSE06-D3(BJ) in the barrier differs by 0.00 eV between cluster and slab, or 0% of that value. In six steps of deposition, ωB97M-V's values on a cluster lay a mean 0.07 eV (6%) from its values on the whole slab in our DFT code, mostly binding more, and 0.19 eV (25%) for one adsorption.", "zero_point_terms": "They are harmonic, from the vibrations of 10 atoms at and around the reacting bonds, with all the others held. DFT's are from central differences of 0.03 Å, which soften the turning of an X–H, so that a free H₂'s or HF's reads up to about 200i cm⁻¹. "}, "known_errors": ["Where 17 saddles from the same search were set against experiments, mostly for small molecules on silicon and metals, r²SCAN+rVV10's energy from the gas was off by 0.38 eV on average (70% of their mean size), and too low in 16. Against seven measured activation energies of eliminations from silanes, halodisilanes and germanes in the gas, r²SCAN+rVV10 with zero-point terms was off by 0.18 eV on average (8%), and missed our mark on the changes between like reactions (0.28 eV off, or about 100% of their mean size). On those molecules ωB97M-V (7%) and CCSD(T) (5%) met our marks. The highest step of one atom's removal didn't predict the measured activation energies of eight whole etches of Si and SiO₂, and missed our mark. Three of those, all by halogens or their atoms, had a stage for which no path to a stable product was found, and the other five were off by 0.8 eV on average (about 80%). These checks, and any counts of repeated searches, are from calculations in our DFT code, another code. The quickest 26 of 28 steps that were searched afresh in both codes had the same sort of outcome, though in one a search found only a part of the path. Their r²SCAN+rVV10 barriers and other energies differed by a mean 0.018 eV (under 2%), and by at most 0.05 eV but for two reaction energies (0.13 and 0.28 eV), whose searches probably found different products. The other 2 weren't compared.", "In a random 44 steps with a whole barrier, a harder search from another seed moved that by a mean 0.04 eV (3%), and lowered no highest saddle by over 0.05 eV, but in two it found only a barrier 0.3 or 0.5 eV (5 or 48%) higher. Of eight with a partial or stray path, it lowered one by 1.05 eV (75% of those barriers' mean). Of 11 with no barrier, it gave a saddle in one. ", "Energies are electronic ones, extrapolated to no smearing, with no zero-point, thermal or entropy terms and no spin–orbit coupling. They hold for this slab and coverage, and the slab's size wasn't varied for this case.", "A lower adsorbed form may still lie nearby. "], "reacting_bonds": {"mechanism_searched": "The reacting Ge atom gains Cl, and the Ge atom from which it parts gains H.", "site_and_mechanism": "directly", "bonds_to_form": ["Ge49–Cl85", "Ge52–H86"], "bonds_to_break": ["Cl85–H86", "Ge49–Ge52"]}, "outcome": "One saddle was found on the path.", "values": [{"quantity": "barrier", "definition": "The energy of the saddle less that of the adsorbed complex. The path itself starts 0.05 eV above the latter, and no barrier between those two was calculated.", "eV": {"r²SCAN+rVV10": 1.53, "HSE06-D3(BJ)": 1.65, "rev-vdW-DF2": 1.41, "RPBE": 1.37, "ωB97M-V on a cluster": 1.77, "r²SCAN+rVV10 on a finer k-mesh": 1.54}, "agreement": "The slab's 3 methods with dispersion span 0.24 eV, or 16% of r²SCAN+rVV10's value.", "zero_point_term_to_add_eV": {"r²SCAN+rVV10": -0.11}}, {"quantity": "saddle's energy from the gas", "definition": "The energy of the saddle less that of the reactants apart. It's negative where the saddle lies below the gas's level.", "eV": {"r²SCAN+rVV10": 1.0, "HSE06-D3(BJ)": 1.13, "rev-vdW-DF2": 0.89, "RPBE": 1.4, "ωB97M-V on a cluster": 1.33, "r²SCAN+rVV10 on a finer k-mesh": 1.0}, "agreement": "The slab's 3 methods with dispersion agree on the sign, and span 0.24 eV, or 24% of r²SCAN+rVV10's value. RPBE, without dispersion, has the same sign as r²SCAN+rVV10.", "zero_point_term_to_add_eV": {"r²SCAN+rVV10": -0.05}}, {"quantity": "reverse barrier", "definition": "The energy of the saddle less that of the path's end.", "eV": {"r²SCAN+rVV10": 1.68, "HSE06-D3(BJ)": 1.8, "rev-vdW-DF2": 1.5, "RPBE": 1.38, "ωB97M-V on a cluster": 2.07, "r²SCAN+rVV10 on a finer k-mesh": 1.68}, "agreement": "The slab's 3 methods with dispersion span 0.30 eV, or 18% of r²SCAN+rVV10's value.", "zero_point_term_to_add_eV": {"r²SCAN+rVV10": -0.11}}, {"quantity": "adsorption energy", "definition": "The energy of the adsorbed complex less that of the reactants apart. It's negative where the gas binds, and includes a proton's move to a base. Only places near the reacting sites were searched.", "eV": {"r²SCAN+rVV10": -0.54, "HSE06-D3(BJ)": -0.52, "rev-vdW-DF2": -0.53, "RPBE": 0.03, "ωB97M-V on a cluster": -0.43, "r²SCAN+rVV10 on a finer k-mesh": -0.54}, "agreement": "The slab's 3 methods with dispersion agree on the sign, and span 0.02 eV, or 4% of r²SCAN+rVV10's value.", "zero_point_term_to_add_eV": {"r²SCAN+rVV10": 0.06}}, {"quantity": "reaction energy", "definition": "The energy of the path's end less that of the reactants apart. It's negative where the step releases energy. The product is the minimum in which this path ends, and may not be the lowest.", "eV": {"r²SCAN+rVV10": -0.69, "HSE06-D3(BJ)": -0.67, "rev-vdW-DF2": -0.61, "RPBE": 0.02, "ωB97M-V on a cluster": -0.74, "r²SCAN+rVV10 on a finer k-mesh": -0.68}, "agreement": "The slab's 3 methods with dispersion agree on the sign, and span 0.08 eV, or 12% of r²SCAN+rVV10's value.", "zero_point_term_to_add_eV": {"r²SCAN+rVV10": 0.06}}], "rate_constants": {"about": "log₁₀ of rates in s⁻¹ over one saddle at one site, by harmonic transition-state theory. Each takes its method's energies, and r²SCAN+rVV10's quantum vibrations of the atoms that the zero-point terms cover, with those under 50 cm⁻¹ raised to that. The spread is that of the methods with dispersion. It isn't the whole error, since tunnelling, other paths, anharmonic motion and the other atoms' entropy are left out. None is given where a barrier is too low for the theory, or from a molecule that the method binds by under 3kT. They haven't been checked against measurements, and aren't rates of growth or etching.", "tables": [{"of": "From the gas over the saddle. It's for a free site and an ideal gas at 1 Torr, and holds while adsorbed molecules mostly desorb again. None is given where they would mostly fill the site.", "rates": [{"celsius": 25, "log10_per_second": {"r²SCAN+rVV10": -13.0, "HSE06-D3(BJ)": -15.3, "rev-vdW-DF2": -11.2, "RPBE": -19.8, "ωB97M-V on a cluster": -18.7}, "spread_in_decades": 7.5}, {"celsius": 250, "log10_per_second": {"r²SCAN+rVV10": -6.1, "HSE06-D3(BJ)": -7.4, "rev-vdW-DF2": -5.0, "RPBE": -10.0, "ωB97M-V on a cluster": -9.3}, "spread_in_decades": 4.3}, {"celsius": 600, "log10_per_second": {"r²SCAN+rVV10": -2.2, "HSE06-D3(BJ)": -3.0, "rev-vdW-DF2": -1.6, "RPBE": -4.6, "ωB97M-V on a cluster": -4.2}, "spread_in_decades": 2.6}]}, {"of": "From the adsorbed complex over the saddle. The molecule can desorb instead, so this doesn't rank gases by how readily they react.", "rates": [{"celsius": 25, "log10_per_second": {"r²SCAN+rVV10": -11.3, "HSE06-D3(BJ)": -13.3, "rev-vdW-DF2": -9.3, "RPBE": null, "ωB97M-V on a cluster": -15.2}, "spread_in_decades": 5.9}, {"celsius": 250, "log10_per_second": {"r²SCAN+rVV10": -0.7, "HSE06-D3(BJ)": -1.8, "rev-vdW-DF2": 0.5, "RPBE": null, "ωB97M-V on a cluster": -2.9}, "spread_in_decades": 3.4}, {"celsius": 600, "log10_per_second": {"r²SCAN+rVV10": 5.0, "HSE06-D3(BJ)": 4.3, "rev-vdW-DF2": 5.7, "RPBE": null, "ωB97M-V on a cluster": 3.7}, "spread_in_decades": 2.0}]}, {"of": "Backwards from the path's end over the saddle.", "rates": [{"celsius": 25, "log10_per_second": {"r²SCAN+rVV10": -14.0, "HSE06-D3(BJ)": -15.9, "rev-vdW-DF2": -10.8, "RPBE": -8.8, "ωB97M-V on a cluster": -20.4}, "spread_in_decades": 9.6}, {"celsius": 250, "log10_per_second": {"r²SCAN+rVV10": -2.3, "HSE06-D3(BJ)": -3.4, "rev-vdW-DF2": -0.5, "RPBE": 0.7, "ωB97M-V on a cluster": -6.0}, "spread_in_decades": 5.5}, {"celsius": 600, "log10_per_second": {"r²SCAN+rVV10": 4.0, "HSE06-D3(BJ)": 3.3, "rev-vdW-DF2": 5.0, "RPBE": 5.7, "ωB97M-V on a cluster": 1.8}, "spread_in_decades": 3.2}]}]}, "notes": ["In the adsorbed complex a proton is already shared or has passed to a base, and no other bond has changed. That is the lowest state found before the highest saddle.", "A separate search over sites and conformers found no product of this equation alone that lies more than 0.05 eV below this path's."], "states": {"about": "All of these are r²SCAN+rVV10's, unless a key names another method. An atom's number is its place in the cell, and a bonded neighbour is any atom within about 1.3 times the sum of the covalent radii, which at a saddle can be a mere contact. Energies count from the surface before the step, with any arriving gas far away. An imaginary wavenumber is from DFT's curvature along a direction that the optimiser's model gave, so its size is roughly a lower limit. Stiff vibrations are the harmonic ones above 1300 cm⁻¹, of the atoms around the reacting bonds alone. A slab's gap and edges are those of the whole thin slab at its k-points, surface states and underside included, so they aren't the material's own. Those points omit Γ, so they can overstate even the slab's gap, and serve only to compare states. Where a molecule has no bound empty level, its LUMO is a state of its box. The dipole is the whole cell's, and is positive where its positive end is on top. Bader's charges are left out where their basins were doubtful, and on a slab with covalent bonds between like atoms, where their signs can mislead. Hirshfeld's are on another scale, and are usually several times smaller. ", "in_order": [{"state": "the surface before the step", "is": "a minimum", "lengths_Å": {"Ge49–Ge52": 2.49}, "stiff_vibrations_per_cm": [2064], "bonded_neighbours_Å": {"Ge49": "O80 1.80, Ge42 2.46, Ge41 2.46, Ge52 2.49", "Ge52": "H75 1.54, Ge45 2.45, Ge44 2.45, Ge49 2.49"}, "hirshfeld_charges_e": {"Ge49": 0.17, "Ge52": 0.06}, "gap_eV": {"r²SCAN+rVV10": 1.38, "HSE06-D3(BJ)": 1.74}, "band_edges_from_the_vacuum_eV": {"r²SCAN+rVV10": {"highest_filled": -5.0, "lowest_empty": -3.62}, "HSE06-D3(BJ)": {"highest_filled": -5.2, "lowest_empty": -3.45}}, "dipole_e_Å": -0.09}, {"state": "the arriving gas", "is": "a molecule of HCl", "lengths_Å": {"Cl85–H86": 1.28}, "stiff_vibrations_per_cm": [2979], "bonded_neighbours_Å": {"Cl85": "H86 1.28", "H86": "Cl85 1.28"}, "hirshfeld_charges_e": {"Cl85": -0.11, "H86": 0.11}, "homo_lumo_gap_eV": {"r²SCAN+rVV10": 7.79, "HSE06-D3(BJ)": 8.3}}, {"state": "the adsorbed complex", "is": "a minimum off the path, the lowest that was found before the step's heavy atoms react, which may lie at another site", "energy_eV": -0.54, "lengths_Å": {"Cl85–H86": 1.62, "H86–O80": 1.13, "H86–Ge49": 2.5}, "stiff_vibrations_per_cm": [1379, 2056], "bonded_neighbours_Å": {"Ge49": "O80 1.92, Ge41 2.44, Ge42 2.45, Ge52 2.50", "O80": "H86 1.13, C81 1.44, Ge49 1.92", "Cl85": "H86 1.62", "H86": "O80 1.13, Cl85 1.62"}, "hirshfeld_charges_e": {"Ge49": 0.16, "O80": -0.14, "Cl85": -0.26, "H86": 0.07}, "gap_eV": {"r²SCAN+rVV10": 1.39, "HSE06-D3(BJ)": 1.75}, "dipole_e_Å": -0.04, "other_bonds_since_the_reactants": "O80–H86 formed"}, {"state": "the path's start", "is": "a minimum", "energy_eV": -0.49, "lengths_Å": {"Ge49–Cl85": 3.84, "Ge52–H86": 3.47, "Cl85–H86": 1.36, "Ge49–Ge52": 2.49}}, {"state": "the saddle", "is": "a saddle", "energy_eV": 1.0, "lengths_Å": {"Ge49–Cl85": 3.17, "Ge52–H86": 1.76, "Cl85–H86": 1.83, "Ge49–Ge52": 3.14}, "angles_deg": {"H86–Cl85–Ge49": 34, "Ge52–Ge49–Cl85": 61, "Cl85–H86–Ge52": 127, "Ge49–Ge52–H86": 33}, "imaginary_wavenumber_per_cm": 715, "stiff_vibrations_per_cm": [2074], "bonded_neighbours_Å": {"Ge49": "O80 1.77, H86 1.93, Ge42 2.44, Ge41 2.45", "Ge52": "H75 1.54, H86 1.76, Ge45 2.44, Ge44 2.44", "Cl85": "none", "H86": "Ge52 1.76, Ge49 1.93"}, "hirshfeld_charges_e": {"Ge49": 0.25, "Ge52": 0.11, "Cl85": -0.24, "H86": -0.04}, "gap_eV": {"r²SCAN+rVV10": 1.27, "HSE06-D3(BJ)": 1.66}, "dipole_e_Å": -0.41}, {"state": "the path's end", "is": "a minimum", "energy_eV": -0.69, "lengths_Å": {"Ge49–Cl85": 2.2, "Ge52–H86": 1.52, "Cl85–H86": 2.71, "Ge49–Ge52": 4.52}, "stiff_vibrations_per_cm": [2051, 2152], "bonded_neighbours_Å": {"Ge49": "O80 1.80, Cl85 2.20, Ge42 2.44, Ge41 2.44", "Ge52": "H86 1.52, H75 1.54, Ge45 2.44, Ge44 2.44", "Cl85": "Ge49 2.20", "H86": "Ge52 1.52"}, "hirshfeld_charges_e": {"Ge49": 0.25, "Ge52": 0.1, "Cl85": -0.13, "H86": -0.06}, "gap_eV": {"r²SCAN+rVV10": 1.48, "HSE06-D3(BJ)": 1.85}, "dipole_e_Å": -0.13}]}, "structures": {"about": "Positions in Å of the reacting groups and the atoms that hold them, with the vacuum along +z. The minima and saddles are r²SCAN+rVV10's. The slab is periodic in its plane, so two bonded atoms may be printed a cell apart.", "the path's start": "Ge41 4.29 4.15 14.04; Ge42 7.16 7.02 14.02; Ge44 6.99 1.48 14.04; Ge45 9.83 4.32 14.01; Ge49 6.25 5.09 15.20; Ge52 8.00 3.32 15.29; H75 8.37 3.00 16.74; O80 5.86 5.50 16.95; Cl85 5.61 3.00 18.37; H86 5.72 4.21 17.76", "the saddle": "Ge41 4.24 4.12 14.05; Ge42 7.21 7.05 13.97; Ge44 6.98 1.46 14.07; Ge45 9.84 4.35 13.99; Ge49 5.95 5.40 15.26; Ge52 8.17 3.18 15.33; H75 8.80 2.71 16.65; O80 5.40 6.39 16.62; Cl85 5.75 3.10 17.43; H86 6.77 3.89 16.13", "the path's end": "Ge41 4.26 4.13 14.01; Ge42 7.14 7.10 14.01; Ge44 7.02 1.44 14.04; Ge45 9.86 4.30 14.05; Ge49 5.57 5.74 15.29; Ge52 8.77 2.54 15.35; H75 9.86 1.46 15.39; O80 4.35 6.79 16.10; Cl85 6.59 4.85 17.01; H86 8.43 2.87 16.80"}, "run_times": ["relaxations with the learned potential PET-MAD and D3(BJ) (84 atoms): 79 s on 8 vCPUs (AMD EPYC).", "search for the step's paths with the learned potential PET-MAD and D3(BJ) (86 atoms): 1,564 s on 16 vCPUs (AMD EPYC).", "starts for a second search with the learned potential PET-MAD and D3(BJ) (86 atoms): 255 s on 8 vCPUs (AMD EPYC).", "searches for saddles and their ends with a learned potential, and not DFT (86 atoms): 158 s on one shared H100.", "single points on a second search's paths with the learned potential PET-MAD and D3(BJ) (86 atoms): 125 s on 4 vCPUs (AMD EPYC).", "search for the lowest product with the learned potential PET-MAD and D3(BJ) (86 atoms): 387 s on 16 vCPUs (AMD EPYC).", "first guesses at the step's saddles with the learned potential PET-MAD and D3(BJ) (86 atoms): 367 s on 16 vCPUs (AMD EPYC).", "relaxations with a learned potential, and not DFT (86 atoms): 14 s on one shared H100.", "checks of the proposed structures with the learned potential PET-MAD and D3(BJ) (86 atoms): 27 s on 8 vCPUs (Intel Xeon).", "search for adsorbed complexes with the learned potential PET-MAD and D3(BJ) (86 atoms): 324 s on 16 vCPUs (Intel Xeon).", "single points of a molecule or a capped cluster in HSE06-D3(BJ), ωB97M-V, r²SCAN+rVV10, in a triple-zeta basis, in PySCF, 4 runs (27 to 29 atoms): 295 to 393 s each on 32 vCPUs (AMD EPYC, Intel Xeon).", "single points of a molecule or a capped cluster in HSE06-D3(BJ), ωB97M-V, r²SCAN+rVV10, in a triple-zeta basis, in PySCF (2 atoms): 6 s on 8 vCPUs (AMD EPYC)."]}